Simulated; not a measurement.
{"formula": "TiTa2Te4", "space_group": "C2/m", "property": "plasma frequency and Fermi velocity", "method": {"name": "r²SCAN", "program": "The DFT code and BoltzTraP2 26.3.1", "known_error": "In our tests on 28 metals, its plasma frequencies missed the measured ones by 13% in the median and were mostly too high, most of all in the magnets Fe and FeSn, at 1.7 and 2.6 times the measured."}, "notes": ["BoltzTraP2 interpolated the bands from 1366 irreducible k-points. The sums over the Fermi surface are at 300 K, without spin–orbit coupling. The plasma frequency is Drude's, unscreened. All electrons are taken to have one mean free path λ, which isn't calculated. Correlations that make electrons heavier are left out.", "These are the figures of the magnetic order that is given, and can change much with that order.", "The remaining notes are on the crystal's structure and ground state.", "r²SCAN can give a metal moments that are too large, or that the real one lacks, and can choose the wrong order."], "values": {"plasma_frequency_eV": 1.43, "rms_fermi_velocity_1e5_m_per_s": 2.29, "resistivity_times_mean_free_path_1e-16_ohm_m2": 59.5, "lowest_plasma_frequency_eV": 1.16, "highest_plasma_frequency_eV": 1.69, "resistivity_times_mean_free_path_along_best_axis_1e-16_ohm_m2": 42.2, "resistivity_times_mean_free_path_along_worst_axis_1e-16_ohm_m2": 86.2}, "structure": {"cell": {"a": 15.145, "b": 3.672, "c": 6.757, "beta": 114.33}, "sites": [["Ti", "2a", 0, 0, 0], ["Ta", "4i", 0.2546, 0, 0.3304], ["Te", "4i", 0.1016, 0, 0.4501], ["Te", "4i", 0.3571, 0, 0.0208]], "relaxed_in": "r²SCAN", "starting_structure": "a calculated one from the Alexandria database"}, "ground_state": {"method": "r²SCAN", "program": "dft", "energy_above_hull_meV_per_atom": 42, "magnetic_order": "antiferromagnetic"}, "notes_on_the_results": {"notes": ["The plasma frequency is 1.69 eV along b, 1.40 at 6° from the normal to the ab plane and 1.16 at 6° from a, with a root mean square of 1.43. On their own k-mesh, these sums have 0.37 states per eV and atom at the Fermi level.", "The resistivity times λ is 42.2 × 10⁻¹⁶ Ω m² along b, 66.2 at 4° from the normal to the ab plane and 86.2 at 4° from a, with a harmonic mean of 59.5."]}, "run_times": {"this_property": ["r²SCAN single point with band energies, 8 runs (14 atoms, 320 k-points, spin-polarised): from 56 s (bands at 320 k-points) to 88 s (bands at 683 k-points) on 16 vCPUs, summing to 9.5 min.", "BoltzTraP2, band interpolation and Boltzmann transport, 4 runs (14 atoms, 14 bands): from 3 s (64 irreducible k-points) to 9 s (1,366 irreducible k-points) on 4 vCPUs (AMD EPYC), summing to 19 s.", "Together these used 2.5 vCPU-hours."]}}